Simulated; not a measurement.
{"material": "amorphous SiO₂/largely crystalline HfO₂ with an oxide layer of 50% B and 50% In", "family": "dipole layers between amorphous silica and largely crystalline hafnia", "design": {"dopant": "B", "codopant": "In", "share": 50}, "added_cations_1e14_per_cm2": {"B": 3.63, "In": 3.63}, "method": "Learned potentials made this structure. NEP89 quenched the two films, and PET-MAD relaxed them, and then, with every mass set to 25 u, melted the middle of the stack at 5000 K, held it at 3200 K for 4.5 ps, cooled it to 1400 K in 9 ps and then to 100 K, and relaxed it. r²SCAN at 500 eV (PAW, Γ point, dipole correction) then relaxed it for up to 12 steps, towards 0.12 eV/Å. Atoms tagged 0 stayed where the potentials put them, and those tagged 2 moved as one body. The undoped stacks' and crystalline oxides' values were calculated beforehand in the DFT code, with the same PAW files. A threshold shift is the vacuum step of a blank, which is the same stack with a layer of HfO₂, less this stack's.", "check_against_measurements": "This method missed its check: for six elements, differences between mean shifts were 0.32 V off, where 0.25 was allowed and predicting no change gives 0.44. That supports a large change's direction, and not its size. The other quantities are unchecked. No measured shift was compared for B. No measured shift was compared for In.", "limits": "There is no silicon channel, gate metal or fixed charge, and the layer was put at the interface by hand. The potentials have no explicit long-range electrostatics. PET-MAD's energies favour large dipoles more than r²SCAN's do, so it probably exaggerates differences between layers. The slab's free faces can set its gap. The melt's height is fixed by an assumed volume for each oxide, which the added thickness mostly repeats.", "note": "This is one small glass. Its step scatters from glass to glass by 0.6 to 1.2 V, depending on the layer, so only the mean of many is a prediction. A state's shares are as the DFT code divides it among the atoms, and another division would give other shares.", "zero_of_the_shifts": "The blank only adds HfO₂ to HfO₂, which should shift nothing, yet its vacuum step lies 0.26 ± 0.05 V from that of the stack with no layer, for an unknown cause. So the zero of these shifts is unsure by about that much, and those from the blank were mostly more negative than the measured ones. This layer's mean shift is negative from the blank and positive from the stack with no layer, so the calculation doesn't show which way it moves a threshold.", "threshold_shift_of_all_cells_V": {"mean": -0.071, "standard_error": 0.074, "cells": 126, "mean_from_the_stack_with_no_layer": 0.189}, "r2SCAN": {"vacuum_step_hafnia_less_silica_eV": -0.149, "slab_gap_eV": 2.405, "highest_filled_state_shares": {"Si": 0.0, "O": 0.96, "Hf": 0.04, "In": 0.0, "B": 0.0}, "lowest_empty_state_shares": {"Si": 0.04, "O": 0.48, "Hf": 0.04, "In": 0.44, "B": 0.0}, "threshold_shift_V": -0.472, "largest_force_left_eV_per_angstrom": 0.115, "dopants": {"B": {"effective_coordination_number": 2.98, "oxygen_bond_angstrom": 1.367, "share_of_its_oxygens_on_Si": 0.27, "share_of_its_oxygens_on_Hf": 0.64}, "In": {"effective_coordination_number": 4.29, "oxygen_bond_angstrom": 2.111, "share_of_its_oxygens_on_Si": 0.5, "share_of_its_oxygens_on_Hf": 0.61}}, "Si_O_Si_bridges": 40, "oxygens_on_one_Si": 16, "O_O_bonds": 0}, "structure_from_the_learned_potentials": {"cell_angstrom": [10.5, 10.5, 29.0], "elements": "Si O O Si Si O O O O Si O O O Si O Si O Si O O O O Si O Si Si Si Si O O Si O O O Si Si Si Si O O O O Si O O O Si O O O O O O O O Si O O O O O O O O O Si O Si O Si O Si O O O Hf O O Hf O Hf Hf Hf O O Hf Hf O Hf O O O Hf O Hf O O O O O Hf Hf O O Hf O Hf O O O O O O Hf Hf O O Hf O O O O O Hf O Hf O O O Hf O Hf O O O Hf Hf O O Hf O O O O In O O O B In O O B B B O O O O In O In O O", "tags": "01111010111010101101110001110011001101001000010100111111110111100010000121221121212121122221121111212221221111211112212212112222221221121211212111111111111111111111", "positions_angstrom": [[6.169, 8.598, 8.5], [0.685, 0.127, 11.612], [9.696, 3.134, 9.75], [9.84, 10.059, 10.893], [9.29, 9.42, 13.618], [3.147, 6.063, 6.741], [4.74, 3.46, 11.371], [7.966, 6.501, 5.998], [5.424, 7.98, 9.803], [1.194, 7.598, 13.049], [9.647, 2.538, 15.73], [3.481, 0.656, 8.161], [9.179, 5.052, 14.885], [1.668, 5.991, 7.431], [5.946, 8.532, 12.256], [1.436, 3.488, 6.132], [1.735, 1.567, 13.769], [1.568, 1.404, 12.178], [7.749, 8.847, 8.691], [1.564, 1.93, 16.472], [5.159, 1.185, 10.19], [1.599, 7.438, 11.488], [9.06, 3.06, 6.478], [9.16, 4.525, 7.122], [2.323, 1.757, 8.348], [10.308, 3.78, 11.113], [0.215, 5.576, 14.99], [1.73, 6.165, 10.482], [2.502, 4.258, 5.119], [5.231, 5.897, 5.341], [8.664, 7.753, 9.479], [9.243, 3.749, 12.326], [0.892, 1.212, 8.87], [1.892, 6.64, 8.911], [6.128, 7.365, 11.148], [0.433, 3.091, 16.52], [6.396, 6.218, 6.485], [4.231, 4.909, 11.962], [6.425, 4.864, 7.422], [9.197, 1.808, 7.511], [8.758, 10.025, 12.143], [5.918, 7.503, 7.34], [6.14, 3.351, 6.845], [2.119, 2.193, 6.796], [5.834, 2.175, 7.915], [3.056, 2.764, 9.421], [3.899, 4.96, 5.768], [5.439, 6.008, 11.744], [10.445, 3.09, 5.537], [4.702, 3.563, 6.096], [3.044, 5.366, 10.953], [3.065, 1.271, 11.58], [0.41, 5.227, 10.7], [2.211, 8.62, 13.787], [7.702, 7.096, 10.652], [3.978, 2.239, 10.679], [3.741, 4.594, 13.466], [9.131, 0.594, 9.884], [7.493, 2.953, 5.963], [10.058, 10.427, 14.541], [1.02, 6.085, 13.675], [9.879, 8.6, 10.19], [1.118, 4.229, 15.48], [9.209, 6.753, 8.329], [0.376, 6.528, 6.51], [5.028, 0.92, 8.579], [10.154, 8.142, 13.193], [9.854, 1.72, 8.993], [5.696, 10.062, 8.079], [9.309, 6.097, 6.88], [1.32, 4.409, 7.492], [4.161, 6.871, 16.555], [7.393, 10.184, 22.063], [9.144, 1.443, 19.213], [2.139, 2.448, 23.829], [5.643, 3.819, 22.354], [6.894, 3.485, 15.035], [5.09, 5.536, 16.877], [3.895, 6.403, 23.457], [3.335, 5.856, 19.341], [2.143, 3.818, 22.356], [8.638, 3.113, 14.117], [9.142, 9.07, 22.356], [6.861, 3.736, 18.127], [5.645, 5.258, 23.88], [7.444, 2.687, 19.714], [0.582, 8.777, 19.046], [7.391, 7.658, 21.872], [0.395, 6.405, 23.457], [0.39, 7.657, 21.872], [9.142, 7.699, 23.83], [1.523, 8.498, 17.12], [3.952, 9.359, 14.579], [5.644, 0.008, 23.879], [0.154, 5.22, 19.715], [7.375, 0.997, 16.707], [8.983, 6.11, 20.242], [10.099, 9.983, 17.546], [2.14, 7.698, 23.832], [4.479, 7.526, 15.117], [2.142, 9.069, 22.358], [7.394, 6.404, 23.456], [3.887, 7.657, 21.873], [5.821, 6.475, 19.702], [0.393, 1.155, 23.454], [0.393, 10.182, 22.066], [0.475, 2.214, 19.752], [3.084, 10.343, 16.017], [7.772, 9.174, 14.152], [1.687, 0.906, 18.939], [0.389, 2.406, 21.87], [4.554, 0.221, 18.685], [2.577, 6.413, 16.51], [6.114, 1.434, 15.247], [7.616, 7.354, 19.805], [9.143, 0.008, 23.88], [3.886, 2.406, 21.87], [4.828, 4.647, 18.852], [0.394, 4.934, 22.067], [2.143, 0.007, 23.88], [1.598, 3.826, 20.224], [5.64, 2.449, 23.825], [4.35, 7.95, 17.734], [4.001, 7.65, 19.666], [2.146, 5.256, 23.881], [3.893, 1.155, 23.455], [9.14, 2.449, 23.826], [3.893, 4.933, 22.066], [5.64, 7.699, 23.828], [9.143, 3.82, 22.354], [9.248, 3.637, 20.253], [7.394, 1.156, 23.453], [3.892, 10.182, 22.066], [0.597, 6.857, 18.798], [3.711, 3.117, 18.316], [5.642, 9.07, 22.355], [3.284, 1.361, 17.696], [7.388, 2.409, 21.869], [5.73, 3.608, 20.319], [8.288, 0.006, 18.123], [9.144, 5.258, 23.88], [9.181, 8.978, 19.973], [7.394, 4.935, 22.064], [5.627, 9.158, 20.151], [6.575, 10.441, 12.482], [0.193, 3.661, 18.03], [5.942, 9.694, 15.508], [4.922, 0.453, 13.651], [6.939, 8.856, 15.194], [0.979, 10.306, 15.959], [6.726, 0.694, 19.479], [0.284, 6.76, 16.089], [1.478, 7.215, 16.643], [5.592, 10.379, 19.458], [7.516, 7.592, 17.143], [7.398, 8.631, 18.018], [2.266, 8.793, 20.13], [7.898, 6.415, 17.686], [7.252, 7.665, 15.815], [7.137, 4.915, 16.462], [1.014, 2.8, 11.581], [2.939, 3.07, 14.58], [4.364, 2.209, 15.84], [7.428, 1.508, 13.599]]}, "structure_after_r2SCAN": {"cell_angstrom": [10.5, 10.5, 29.0], "elements": "Si O O Si Si O O O O Si O O O Si O Si O Si O O O O Si O Si Si Si Si O O Si O O O Si Si Si Si O O O O Si O O O Si O O O O O O O O Si O O O O O O O O O Si O Si O Si O Si O O O Hf O O Hf O Hf Hf Hf O O Hf Hf O Hf O O O Hf O Hf O O O O O Hf Hf O O Hf O Hf O O O O O O Hf Hf O O Hf O O O O O Hf O Hf O O O Hf O Hf O O O Hf Hf O O Hf O O O O In O O O B In O O B B B O O O O In O In O O", "tags": "01111010111010101101110001110011001101001000010100111111110111100010000121221121212121122221121111212221221111211112212212112222221221121211212111111111111111111111", "positions_angstrom": [[6.169, 8.598, 8.5], [0.676, 0.154, 11.591], [9.696, 3.149, 9.714], [9.831, 10.073, 10.891], [9.29, 9.463, 13.614], [3.147, 6.063, 6.741], [4.726, 3.485, 11.357], [7.966, 6.501, 5.998], [5.433, 7.986, 9.804], [1.197, 7.664, 13.016], [9.642, 2.625, 15.694], [3.481, 0.656, 8.161], [9.188, 5.133, 14.793], [1.668, 5.991, 7.431], [5.992, 8.562, 12.244], [1.436, 3.488, 6.132], [1.739, 1.628, 13.726], [1.564, 1.436, 12.145], [7.749, 8.847, 8.691], [1.568, 2.045, 16.42], [5.162, 1.209, 10.18], [1.584, 7.481, 11.451], [9.06, 3.06, 6.478], [9.16, 4.525, 7.122], [2.323, 1.757, 8.348], [10.31, 3.797, 11.077], [0.212, 5.664, 14.948], [1.724, 6.186, 10.484], [2.502, 4.258, 5.119], [5.231, 5.897, 5.341], [8.665, 7.756, 9.481], [9.25, 3.758, 12.283], [0.892, 1.212, 8.87], [1.892, 6.64, 8.911], [6.141, 7.382, 11.155], [0.417, 3.194, 16.496], [6.396, 6.218, 6.485], [4.231, 4.933, 11.967], [6.425, 4.864, 7.422], [9.197, 1.808, 7.511], [8.749, 10.049, 12.133], [5.918, 7.503, 7.34], [6.14, 3.351, 6.845], [2.119, 2.193, 6.796], [5.834, 2.175, 7.915], [3.068, 2.782, 9.392], [3.899, 4.96, 5.768], [5.441, 6.028, 11.742], [10.445, 3.09, 5.537], [4.702, 3.563, 6.096], [3.036, 5.394, 10.97], [3.049, 1.271, 11.527], [0.404, 5.251, 10.679], [2.209, 8.709, 13.716], [7.704, 7.09, 10.64], [3.977, 2.258, 10.667], [3.76, 4.613, 13.47], [9.122, 0.6, 9.876], [7.493, 2.953, 5.963], [10.07, 10.491, 14.5], [1.052, 6.16, 13.651], [9.873, 8.615, 10.182], [1.103, 4.328, 15.463], [9.209, 6.753, 8.329], [0.376, 6.528, 6.51], [5.028, 0.92, 8.579], [10.151, 8.188, 13.171], [9.854, 1.72, 8.993], [5.696, 10.062, 8.079], [9.309, 6.097, 6.88], [1.32, 4.409, 7.492], [4.106, 6.976, 16.541], [7.369, 10.308, 22.04], [9.114, 1.554, 19.206], [2.115, 2.572, 23.806], [5.62, 3.943, 22.33], [6.871, 3.56, 15.007], [5.023, 5.629, 16.865], [3.871, 6.527, 23.433], [3.287, 5.974, 19.338], [2.119, 3.942, 22.332], [8.626, 3.201, 14.095], [9.118, 9.194, 22.333], [6.821, 3.826, 18.107], [5.622, 5.382, 23.856], [7.417, 2.798, 19.701], [0.545, 8.87, 19.024], [7.368, 7.782, 21.849], [0.371, 6.529, 23.433], [0.366, 7.781, 21.848], [9.119, 7.823, 23.806], [1.472, 8.598, 17.093], [3.921, 9.456, 14.55], [5.621, 0.132, 23.856], [0.132, 5.335, 19.706], [7.376, 1.059, 16.688], [8.967, 6.249, 20.223], [10.07, 10.107, 17.536], [2.116, 7.822, 23.808], [4.421, 7.62, 15.097], [2.118, 9.193, 22.334], [7.371, 6.528, 23.432], [3.864, 7.781, 21.85], [5.783, 6.576, 19.688], [0.369, 1.279, 23.43], [0.369, 10.306, 22.042], [0.44, 2.326, 19.738], [3.054, 10.428, 15.982], [7.786, 9.217, 14.17], [1.654, 1.028, 18.898], [0.365, 2.53, 21.846], [4.54, 0.31, 18.652], [2.527, 6.51, 16.509], [6.122, 1.508, 15.238], [7.575, 7.46, 19.792], [9.119, 0.132, 23.856], [3.862, 2.53, 21.847], [4.776, 4.757, 18.851], [0.371, 5.058, 22.043], [2.12, 0.131, 23.857], [1.577, 3.937, 20.196], [5.616, 2.573, 23.802], [4.32, 8.054, 17.714], [3.966, 7.761, 19.654], [2.122, 5.38, 23.858], [3.87, 1.279, 23.431], [9.116, 2.573, 23.802], [3.869, 5.057, 22.043], [5.617, 7.823, 23.804], [9.119, 3.944, 22.33], [9.221, 3.766, 20.217], [7.37, 1.28, 23.429], [3.868, 10.306, 22.043], [0.565, 6.957, 18.749], [3.681, 3.216, 18.279], [5.618, 9.194, 22.332], [3.271, 1.453, 17.683], [7.365, 2.533, 21.846], [5.704, 3.719, 20.297], [8.268, 0.093, 18.145], [9.12, 5.382, 23.856], [9.141, 9.095, 19.944], [7.37, 5.059, 22.04], [5.613, 9.262, 20.126], [6.576, 10.49, 12.492], [0.164, 3.749, 18.001], [5.922, 9.776, 15.46], [4.91, 0.54, 13.606], [6.905, 8.91, 15.179], [0.948, 10.417, 15.966], [6.696, 0.801, 19.462], [0.246, 6.86, 16.038], [1.425, 7.308, 16.632], [5.573, 10.478, 19.433], [7.469, 7.655, 17.124], [7.384, 8.71, 17.98], [2.233, 8.902, 20.091], [7.85, 6.477, 17.662], [7.16, 7.708, 15.801], [7.048, 4.996, 16.44], [1.027, 2.82, 11.509], [2.918, 3.114, 14.599], [4.366, 2.26, 15.833], [7.449, 1.563, 13.6]]}, "run_times": ["melt and quench of 2 cells with the learned potential PET-MAD, 64 runs (164 atoms): 2,041 to 6,182 s each on 4 vCPUs (AMD EPYC, Intel Xeon).", "r²SCAN relaxation, 128 runs (164 atoms): 115 to 1,090 s each on 16 vCPUs (AMD EPYC, Intel Xeon).", "HSE06 single point, 4 runs (164 atoms): 442 to 849 s each on 16 vCPUs (AMD EPYC, Intel Xeon)."]}